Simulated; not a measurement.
{"step": "CH2NH2* → CH2* + NH2*", "face": "Al₃Sc(111)", "about": "Part of a network of reactions for the thermal atomic layer deposition of Al3Sc on itself. The slab was cut from the crystal at rev-vdW-DF2's lattice (a = 4.094 Å), and is 7.3 Å thick, with its lowest 50% of atoms held and Al and Sc outermost. In rev-vdW-DF2 it had the lowest surface energy of 9 endings of 5 low-index faces that aren't polar, each in its smallest cell, at chemical potentials midway between those of the film's equilibria with its two neighbouring solids. In rev-vdW-DF2's tests of this slab with Cl, CO and an adatom, a finer k-mesh than the energies' moved an energy of adsorption by up to 0.03 eV (2.3%), a wider cell (where the site was the same) by 0.04 eV (2.8%), and more held layers by 0.11 eV (7.6%), where the percentages are of those energies' mean size.", "method": "Plane-wave PAW DFT in our DFT code. rev-vdW-DF2 made the structures and vibrations, from starts that learned potentials proposed, and r²SCAN+rVV10, optB88-vdW and RPBE are single points on those structures. optB88-vdW is close kin to rev-vdW-DF2, so their agreement shows little, and RPBE has no dispersion, so it binds large fragments too weakly. A star marks what is adsorbed. Each fragment is alone in its cell on a clean face, where a film that grows is crowded and rough. Energies are electronic, with no zero-point energy unless they say so. The slab is Al48Sc16, with its lowest 32 atoms held, in a cell of 1.16 nm² by 22.5 Å, with a dipole correction. Its k-mesh is 2×2 shifted for structures and 3×3 shifted for energies, which are extrapolated from a Gaussian smearing of 0.2 eV. Each energy had a search for lower electronic states. rev-vdW-DF2's also tested for a magnet, and the other methods have spin only where it found one. Wavenumbers are with the slab held still, so by the reduced mass the stretch of a bond to one of its atoms is too low, by up to about half where that atom is much the lighter. Reactants and products are each at their lowest found, and apart, from runs that aren't among those timed here. Atoms count as bonded within 1.22 times the sum of their covalent radii plus 0.1 Å, and hollows of different stacking aren't told apart.", "search": "The learned potential PET-MAD began 18 scans and 40 guesses with the bonds half made, and refined the lowest, which it also tried at 24 other places. Another learned potential climbed from 32 copies of the lowest tops. DFT tried 4 of the lowest paths, and a lower one may exist. Moves between sites and conformers are taken to be faster than the step. One calculator jumped between all these structures, which is the likely cause of any warning on its trajectory's energy.", "known_errors": ["Against 15 barriers of small molecules on Ru, Rh, Ir and NiAl, derived from measurements (three are those of functionals that match molecular beams, one of them RPBE), the mean absolute error was 0.41 eV (46% of the mean size) in rev-vdW-DF2, 0.50 (55%) in r²SCAN+rVV10, 0.35 (39%) in optB88-vdW and 0.16 (18%) in RPBE. On average rev-vdW-DF2 put the 7 from the gas 0.56 eV (77%) too low, the 5 splittings on the surface 0.29 eV (31%) too low and the 3 recombinations 0.28 eV (22%) too high. In rev-vdW-DF2, 29 differences between them of over 0.2 eV (0.87 on average) were 58% off, and 86% had the right sign. So rev-vdW-DF2 missed our pass mark (0.2 eV and 25%, with differences under 50% off and 85% right in sign). RPBE met it. Trends between faces are barely tested. No measured case had a halogen, a precursor or a large ligand, or was on Mo or a silicide.", "A random 162 steps were searched again on PET-MAD alone, about three times as hard and from another seed. In rev-vdW-DF2 its top was over 0.1 eV lower (about 14% of a typical barrier) in 24, and that much higher in 11. Only 10 of the lower ones were converged saddles that lead to the products, and those were at most 0.5 eV lower.", "As a test of the program alone, VASP made r²SCAN+rVV10 single points on the same structures for 1099 steps of smaller fragments without spin. Its barriers differed from our DFT code's by a mean 0.004 eV (0.6% of their mean size), and by at most 0.03."], "outcome": "The top is a saddle that was converged on DFT's forces, with a negative curvature along its mode. DFT relaxations from its two sides gave the structures before and after it. Those could stop at 0.05 eV/Å, so either may be a shelf and no true minimum.", "top_above_the_reactants_eV": {"rev-vdW-DF2": 1.16, "r²SCAN+rVV10": 1.22, "optB88-vdW": 1.11, "RPBE": 1.22, "range": "0.11 eV, 9% of their mean size (0.11 eV without RPBE)"}, "reaction_energy_eV": {"rev-vdW-DF2": -1.08, "r²SCAN+rVV10": -1.22, "optB88-vdW": -1.15, "RPBE": -0.93, "range": "0.29 eV, 26% of their mean size (0.14 eV without RPBE)", "signs": "agree"}, "rates": {"about": "By transition-state theory, at kT/h over the highest in free energy of the top and the two sides, with no tunnelling, diffusion or count of equivalent paths. Where two fragments meet, a constant is per site, and is to be multiplied by both coverages. The adsorbate's atoms vibrate harmonically on a rigid slab, with imaginary modes and those under 50 cm⁻¹ raised to that, which understates the entropy of what is loosely bound.", "°C": [200, 300, 400], "forward": {"rev-vdW-DF2_zero_point_change_to_the_top_eV": -0.14, "rev-vdW-DF2_prefactor_over_the_top_at_300_°C_per_s": "6.0e+12", "log10_rate_constant_per_s": {"rev-vdW-DF2": [1.8, 3.8, 5.2], "r²SCAN+rVV10": [1.1, 3.2, 4.7], "optB88-vdW": [2.4, 4.3, 5.6], "RPBE": [1.1, 3.2, 4.7], "range": [1.3, 1.1, 0.9], "range_without_RPBE": [1.3, 1.1, 0.9]}}, "backward": {"rev-vdW-DF2_zero_point_change_to_the_top_eV": -0.03, "rev-vdW-DF2_prefactor_over_the_top_at_300_°C_per_s": "2.0e+13", "log10_rate_constant_per_s": {"rev-vdW-DF2": [-10.3, -6.2, -3.2], "r²SCAN+rVV10": [-12.4, -7.9, -4.7], "optB88-vdW": [-10.5, -6.3, -3.4], "RPBE": [-9.4, -5.4, -2.6], "range": [3.0, 2.5, 2.1], "range_without_RPBE": [2.1, 1.7, 1.5]}}}, "in_rev-vdW-DF2": {"apart": {"CH2NH2*": "C to 1 Al and 1 Sc; N to 1 Sc", "CH2*": "C to 2 Al and 1 Sc; H to 1 Sc", "NH2*": "N to 1 Al and 1 Sc"}, "along_the_path": {"before": {"eV_against_the_top_on_the_structures_mesh": -0.91, "parting_C1–N4_Å": 1.5, "bonded": "C to 1 Al and 1 Sc; H to 1 Sc; N to 1 Al"}, "top": {"eV_against_the_top_on_the_structures_mesh": 0.0, "parting_C1–N4_Å": 2.16, "bonded": "C to 1 Al and 1 Sc; H to 1 Sc; N to 1 Al"}, "after": {"eV_against_the_top_on_the_structures_mesh": -2.18, "parting_C1–N4_Å": 4.4, "bonded": "C to 2 Al and 1 Sc; H to 1 Sc; N to 1 Al and 1 Sc"}}, "at_the_top": {"bonds_to_the_slab_Å": {"C1–Al(s)": [2.07], "C1–Sc(s)": [2.27], "H2–Sc(s)": [2.13], "N4–Al(s)": [1.93]}, "own_bonds_Å": {"C1–H2": 1.12, "C1–H3": 1.1, "N4–H5": 1.03, "N4–H6": 1.03}, "bader_charge_e": -1.35, "bader_charges_e": {"C1": -0.83, "H2": -0.01, "H3": 0.06, "N4": -1.26, "H5": 0.34, "H6": 0.34}, "work_function_eV": {"clean": 4.43, "with_it": 3.96}, "d_band_centre_of_the_bonded_atoms_when_clean_eV": 1.95, "largest_move_of_a_slab_atom_Å": 0.28, "wavenumbers_cm-1": "439i 114 133 311 410 440 454 549 668 677 736 833 1388 1481 2801 3037 3317 3427", "structure_Å": "C1 0.00 0.00 1.47; H2 -0.42 0.96 1.85; H3 0.60 -0.39 2.31; N4 -1.80 -1.03 2.07; H5 -2.26 -0.34 2.67; H6 -1.61 -1.87 2.64; Sc(s) -0.82 1.27 -0.22; Al(s) 0.64 -1.20 -0.10; Al(s) -2.45 -1.24 0.26"}}, "run_times": ["a search for a fragment's poses with the learned potential PET-MAD (70 atoms): 168 s on 16 vCPUs (AMD EPYC).", "a search for a step's saddles with the learned potential PET-MAD (70 atoms): 975 s on 16 vCPUs (AMD EPYC).", "rev-vdW-DF2 search for a saddle and its ends in our DFT code, with the learned potential PET-MAD choosing the steps, 2 runs (70 atoms): 307 to 853 s each on 16 vCPUs (AMD EPYC).", "rev-vdW-DF2 relaxation of a slab in our DFT code (64 atoms): 17 s on 16 vCPUs (AMD EPYC).", "rev-vdW-DF2 single point on a slab in our DFT code, with a search for lower electronic states, 3 runs (64 to 70 atoms): 12 to 206 s each on 16 vCPUs (AMD EPYC).", "r²SCAN+rVV10 single point on a slab in our DFT code, with a search for lower electronic states, 2 runs (64 to 70 atoms): 69 to 85 s each on 16 vCPUs (AMD EPYC).", "optB88-vdW single point on a slab in our DFT code, with a search for lower electronic states, 2 runs (64 to 70 atoms): 29 to 53 s each on 16 vCPUs (AMD EPYC).", "RPBE single point on a slab in our DFT code, with a search for lower electronic states, 2 runs (64 to 70 atoms): 19 to 25 s each on 16 vCPUs (AMD EPYC).", "searches for saddles and their ends with a learned potential, and not DFT (70 atoms): 17 s on one shared H100.", "rev-vdW-DF2 force constants of an adsorbate by finite differences in our DFT code (70 atoms): 396 s on 16 vCPUs (AMD EPYC)."]}